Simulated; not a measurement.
{"formula": "V3Mo2Rh", "space_group": "P4/mmm", "property": "orbital make-up of the electronic states", "method": {"name": "r²SCAN, with Löwdin's projections of the states", "program": "our DFT code", "known_error": "In our tests on 61 crystals, our DFT code and VASP agreed within 0.05 eV on a centre and 1 point on a share nine times in ten, but another choice of orbitals often changes a share by 10 to 60% of itself, and typically moves a centre by 0.1 eV, or by 0.3 for an early metal's d and 0.7 for a metal's p."}, "notes": ["Our DFT code projects the states on free atoms' orbitals, made orthogonal by Löwdin's method, and our own script averages over energy, so counts and shares are approximate.", "A shell's centre is the mean energy of the middle 80% of its filled states, over all its element's atoms, and its marks are the means around their 10% and 90% points. Its count includes its share of the bonds, so a formally empty shell has one too.", "Energies are from the Fermi level, and states are counted down to −12 eV, or −17 for V 3d and Mo 4d. A shell may have gaps between its marks, so its centre is a mean and needn't be a level. Weight in a distant band can pull a mark far out, and the centre too.", "Densities of states are of both spins, and are converged to about 5%, except beside narrow peaks and in dips. Those at the Fermi level are averaged over about 0.1 eV, so beside a steep edge they take in its tail.", "The rest of the states lies in shells that aren't named, such as most elements' outer s, or in no orbital, as between the atoms. Most metals' empty p shells aren't projected on, so their neighbours' counts and shares take in part of that weight."], "values": {"filled_shells": {"V 3d": {"electrons_per_atom": 3.8, "centre_eV": -2.07, "lower_mark_eV": -4.2, "upper_mark_eV": -0.5}, "Mo 4d": {"electrons_per_atom": 5.4, "centre_eV": -2.41, "lower_mark_eV": -4.2, "upper_mark_eV": -0.7}, "Rh 4d": {"electrons_per_atom": 8.3, "centre_eV": -3.53, "lower_mark_eV": -4.9, "upper_mark_eV": -1.5}}, "states_at_the_fermi_level_per_eV_per_atom": 0.71, "mean_states_per_eV_per_atom_in_ranges_from_the_fermi_level": {"−1.5 to 0 eV": 1.02, "−0.3 to 0 eV": 0.82, "0 to 0.3 eV": 0.78, "0 to 1.5 eV": 1.1}, "shares_at_the_fermi_level_percent": {"V 3d": 52, "Mo 4d": 20, "Rh 4d": 18, "the rest": 11}, "states_at_the_fermi_level_per_eV_per_atom_of_its_element": {"V 3d": 0.73, "Mo 4d": 0.42, "Rh 4d": 0.75}}, "structure": {"cell": {"a": 3.045, "c": 9.112}, "sites": [["V", "1a", 0, 0, 0], ["V", "2g", 0, 0, 0.3279], ["Mo", "2h", 0.5, 0.5, 0.1699], ["Rh", "1d", 0.5, 0.5, 0.5]], "relaxed_in": "r²SCAN", "starting_structure": "a calculated one from the Alexandria database"}, "ground_state": {"method": "r²SCAN", "program": "our DFT code", "energy_above_hull_meV_per_atom": 41, "magnetic_order": "none"}, "notes_on_the_results": {"notes": ["Within 1.5 eV of the Fermi level the density of states, per eV and atom and averaged over about 0.1 eV, is highest (1.36) at +0.85 eV. Within 1.5 eV of the Fermi level it is lowest (0.64) at +0.05 eV."]}, "run_times": {"this_property": ["Our DFT code, r²SCAN single point with density of states (6 atoms, 576 k-points, 3,872-point k-mesh for the density of states): 32 s on 4 vCPUs (AMD EPYC)."]}}